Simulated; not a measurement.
{"formula": "ScCu", "space_group": "Pm-3m", "property": "shifts of the vibrations at Γ with pressure", "method": {"name": "harmonic modes at Γ, from force constants by perturbation theory in r²SCAN, in cells with 2% less and more volume, with the shape and atoms relaxed", "program": "The DFT code, with our own scripts for the modes and their slopes", "known_error": "In our only test on a metal, Sb, the slope was nearly twice the measured one, while in 14 insulators without moments, half of 62 measured slopes, all under 10 cm⁻¹ per GPa, were met within 0.4."}, "notes": ["A Grüneisen parameter is −d ln ν/d ln V, and a slope is that times the frequency over the bulk modulus, both at zero pressure and 0 K.", "In our tests on 20 non-magnetic metals in r²SCAN, 1.5 times the k-points along each axis changed the highest line's Grüneisen parameter by 3% or less in 18, and by 10 and 14% in the other two.", "In our tests, two codes' Grüneisen parameters differed by up to 0.15 for lines above 170 cm⁻¹, and mostly by up to 0.4 for those from 90 to 150, and none under 90 was compared.", "The k-points can move a metal's low modes far: in our tests a denser mesh raised one by half in one metal, and made a large imaginary one real in another."], "caution": "Some of these results are doubtful; see the notes after them.", "structure": {"cell": {"a": 3.236}, "sites": [["Sc", "1a", 0, 0, 0], ["Cu", "1b", 0.5, 0.5, 0.5]], "relaxed_in": "r²SCAN", "starting_structure": "a measured one from the Crystallography Open Database"}, "values": {"highest_mode_slope_cm-1_per_GPa": 3.8, "highest_mode_gruneisen_parameter": 1.87, "least_gruneisen_parameter_of_modes_from_50_cm-1": 1.87, "modes": [{"frequency_cm-1": 193, "symmetry": "T1u", "allowed_in": "infrared", "gruneisen_parameter": 1.87, "slope_cm-1_per_GPa": 3.8, "kinetic_energy_and_motion": "Sc 59%, Cu 41%"}], "bulk_modulus_GPa": 96}, "ground_state": {"method": "r²SCAN", "program": "dft", "energy_above_hull_meV_per_atom": 0, "magnetic_order": "none"}, "notes_on_the_results": {"notes": ["If it's really a metal, free electrons largely hide the infrared lines.", "A separate calculation of its harmonic spectrum, by frozen waves, found no imaginary mode at its own wavevectors.", "The remaining notes are on the crystal's structure and ground state.", "Learned potentials relaxed some other structures of this formula and put them higher, and DFT didn't calculate them, so one may still be lower."]}, "run_times": {"this_property": ["r²SCAN relaxation in a fixed cell (2 atoms, 6,912 k-points, 1 step): 9 s on 16 vCPUs (Intel Xeon).", "r²SCAN relaxation in a fixed cell, 2 runs (2 atoms, 6,912 k-points, 1 step): 7 to 9 s each on 4 vCPUs (AMD EPYC).", "r²SCAN DFPT Γ-point phonons with their ground state, 3 runs (2 atoms, 5,488 k-points): 21 to 30 s each on 16 vCPUs (AMD EPYC), summing to 74 s.", "Together these used 23 vCPU-minutes."]}}